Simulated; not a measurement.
{"formula": "Zr(PO4)F", "space_group": "C2/c", "property": "Seebeck coefficient against doping and temperature", "of": {"carriers": "holes"}, "method": {"name": "Boltzmann equation at a constant relaxation time, on r²SCAN's bands with spin–orbit coupling", "program": "The DFT code and BoltzTraP2 26.3.1", "known_error": "In our only tests with gaps over 1 eV in r²SCAN, on three oxides and TiCoSb, whose gaps reach 2.2 eV, it fell short of all 14 measured coefficients, typically by a third."}, "notes": ["BoltzTraP2 interpolated the bands from 232 k-points that symmetry leaves distinct, and misses further points near the edges by about 2 meV.", "Each mass is that of one parabolic band with as many holes and the same conductivity or Seebeck coefficient.", "The values without an axis are for grains of all orientations side by side. In so low a symmetry the axes are the conductivity's principal ones, which are found anew at each doping and temperature.", "While one sign of carrier conducts, the coefficient depends on how the relaxation time changes with energy, and not on its length. The second set of values has scattering in proportion to the density of states, which in doped crystals missed measurements by more, nearly always falling short, and sometimes had the wrong sign.", "Doping only moves the Fermi level in the static crystal's bands, which is crude at 10²¹ per cm³. Phonon drag and polarons are left out, and whether the crystal can be so doped or so heated isn't calculated.", "The remaining notes are on the crystal's structure and ground state.", "The gap in r²SCAN is typically 20 to 30% too narrow, by our tests."], "caution": "Some of these results are doubtful; see the notes after them.", "values": {"net_doping_per_cm3": [1e+18, 1e+19, 1e+20, 1e+21], "seebeck_coefficient_microvolt_per_K": {"300 K": [786, 588, 390, 190], "600 K": [838, 640, 441, 242], "900 K": [874, 676, 478, 280]}, "seebeck_coefficient_with_scattering_by_density_of_states_microvolt_per_K": {"300 K": [775, 576, 379, 190], "600 K": [830, 632, 433, 234], "900 K": [860, 662, 463, 264]}, "seebeck_coefficient_by_axis_microvolt_per_K": {"best conducting": {"300 K": [791, 592, 394, 193], "600 K": [837, 639, 440, 241], "900 K": [871, 673, 474, 276]}, "second": {"300 K": [783, 585, 387, 188], "600 K": [835, 637, 438, 240], "900 K": [870, 672, 473, 275]}, "third": {"300 K": [779, 581, 382, 184], "600 K": [848, 650, 452, 255], "900 K": [895, 696, 498, 302]}}, "conductivity_over_relaxation_time_1e18_per_ohm_m_s": {"300 K": [0.0048, 0.048, 0.48, 4.7], "600 K": [0.0041, 0.041, 0.4, 3.9], "900 K": [0.0035, 0.035, 0.35, 3.4]}, "conductivity_over_relaxation_time_by_axis_1e18_per_ohm_m_s": {"best conducting": {"300 K": [0.0071, 0.071, 0.71, 7.0], "600 K": [0.0061, 0.061, 0.61, 5.9], "900 K": [0.0052, 0.052, 0.52, 5.1]}, "second": {"300 K": [0.0053, 0.053, 0.53, 5.1], "600 K": [0.0044, 0.044, 0.44, 4.2], "900 K": [0.0037, 0.037, 0.37, 3.6]}, "third": {"300 K": [0.002, 0.02, 0.2, 1.9], "600 K": [0.0017, 0.017, 0.17, 1.6], "900 K": [0.0016, 0.016, 0.16, 1.5]}}, "fermi_level_below_the_valence_band_top_eV": {"300 K": [-0.18, -0.12, -0.06, 0.01], "600 K": [-0.4, -0.29, -0.17, -0.04], "900 K": [-0.64, -0.47, -0.29, -0.1]}, "conductivity_mass_in_electron_masses": {"300 K": [5.9, 5.9, 5.9, 6.1], "600 K": [6.9, 7.0, 7.0, 7.2], "900 K": [8.1, 8.1, 8.1, 8.3]}, "seebeck_mass_in_electron_masses": {"300 K": [9.7, 9.7, 9.6, 8.8], "600 K": [7.2, 7.2, 7.2, 6.9], "900 K": [6.4, 6.4, 6.3, 6.2]}, "highest_power_factor_over_relaxation_time_1e10_W_per_m_K2_s": {"300 K": 17, "600 K": 23, "900 K": 27}, "doping_at_that_power_factor_per_cm3": {"300 K": 1e+21, "600 K": 1e+21, "900 K": 1e+21}, "seebeck_coefficient_at_that_power_factor_microvolt_per_K": {"300 K": 190, "600 K": 242, "900 K": 280}, "gap_of_these_bands_eV": 4.92}, "structure": {"cell": {"a": 7.717, "b": 7.373, "c": 7.715, "beta": 117.81}, "sites": [["Zr", "4c", 0.25, 0.25, 0], ["P", "4e", 0, 0.1303, 0.25], ["O", "8f", 0.0978, 0.2494, 0.1585], ["O", "8f", 0.1553, 0.0084, 0.408], ["F", "4e", 0, 0.6632, 0.25]], "relaxed_in": "r²SCAN", "starting_structure": "a guess, made by putting other elements into another crystal's structure, and relaxing or resizing it with learned potentials"}, "ground_state": {"method": "r²SCAN", "program": "dft", "energy_above_hull_meV_per_atom": 7, "magnetic_order": "none"}, "notes_on_the_results": {"notes": ["The holes are so heavy that they may hop rather than move in bands, which the calculation assumes.", "The bands have a gap of 4.92 eV, against a gap of 4.92 eV without spin–orbit coupling.", "Within 0.3 eV of their top, the valence bands have maxima at Γ (one valley), at the zone-boundary point k = (0, 0, 0.5) (one valley, 0.04 eV lower), at the zone-boundary point k = (0.5, 0.5, −0.5) (2 valleys, 0.15 eV lower), at the zone-boundary point k = (0.5, 0.5, −0.5) (2 valleys, 0.21 eV lower) and further off at other points. Here k is in the reciprocal axes of the conventional cell. Valleys with a barrier of under 15 meV between them count as one.", "The highest power factor is sought among the dopings of 10¹⁷ to 10²¹ per cm³ that give the coefficient the carriers' own sign, and leave the Fermi level within 0.5 eV of the gap. At 300, 600 and 900 K it is still rising at one of those limits."]}, "run_times": {"this_property": ["r²SCAN+SOC single point with band energies, 2 runs (14 atoms, 45 k-points): 14 s (bands at 70 k-points) and 47 s (bands at 202 k-points) on 16 vCPUs (AMD EPYC).", "BoltzTraP2, band interpolation and Boltzmann transport (14 atoms, 12 bands, 232 irreducible k-points): 5 s on 4 vCPUs (AMD EPYC).", "BoltzTraP2, band interpolation and search for valleys (14 atoms, 12 bands, 232 irreducible k-points): 2 s on 4 vCPUs (AMD EPYC).", "Together these used 17 vCPU-minutes."]}}